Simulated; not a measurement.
{"formula": "ScPdAg", "space_group": "Cmcm", "property": "optical response and colour of a metal", "method": {"name": "r²SCAN", "program": "dft", "known_error": "In our tests on 21 metals, its reflectance near 633 nm missed the measured one by 4 percentage points in the median, but by 19 to 28 in copper, TiN and AuAl₂, and in an earlier test by 38 in VN."}, "notes": ["The spectrum is that of independent particles, without local fields or spin–orbit coupling. The free electrons' damping isn't calculated, but taken as 0.1 eV. The transitions between bands are smeared by 0.1 eV, and their lifetimes, which would smooth peaks and dips, are left out.", "A reflectance is a flat surface's at normal incidence, and the colour is that of its mirror reflection in daylight. They and ε are means over polarisations. The film is free-standing and has that mean ε, and the sunlight is AM1.5G. The sphere is far smaller than the wavelength, and a value for a range is a mean over photon energy.", "r²SCAN puts the filled d bands of Ag too high, so any transitions from them begin too low, in a true metal by some tenths of an eV.", "The lowest plasmon is taken as the first energy at which ε₁ rises through zero with an ε₂ under 2, or under 5 if that zero is sharp. The strongest peak of energy loss can lie far higher. Over 8 eV ε₁ often grazes zero, so the plasmon can be many eV wide, and another zero could have counted. Its energy hasn't been tested against measurement."], "structure": {"cell": {"a": 3.916, "b": 12.696, "c": 4.259}, "sites": [["Sc", "4c", 0, 0.1079, 0.25], ["Pd", "4c", 0, 0.754, 0.25], ["Ag", "4c", 0, 0.4221, 0.25]], "relaxed_in": "r²SCAN", "starting_structure": "a calculated one from the Alexandria database"}, "values": {"unscreened_plasma_energy_of_free_electrons_eV": 3.77, "least_unscreened_plasma_energy_over_polarisations_eV": 3.32, "polarisation_of_plasmon_and_onset": "along a", "lowest_plasmon_eV": 10.75, "interband_onset_eV": null, "reflectance_percent": {"450 nm": 45, "550 nm": 46, "633 nm": 44, "650 nm": 43}, "permittivity_at_633_nm": {"ε1": 3.1, "ε2": 14}, "interband_ε2": {"0.5 eV": 56, "0.75 eV": 45, "1 eV": 22, "1.25 eV": 21, "1.5 eV": 18, "2 eV": 15, "3 eV": 11, "5 eV": 9.7}, "colour_CIELAB": {"L*": 74, "a*": -2, "b*": 1, "C*": 2}, "sunlight_absorbed_by_an_opaque_piece_percent": 46, "daylight_through_a_10_nm_film_percent": 30, "width_of_hyperbolic_range_eV": 0.0, "absorption_of_a_small_sphere_in_water_um2_per_um3": {"400 to 700 nm": 17, "700 to 1350 nm": 7.8}, "mean_interband_ε2_from_800_to_2500_nm": 31}, "ground_state": {"method": "r²SCAN", "program": "dft", "energy_above_hull_meV_per_atom": 66, "magnetic_order": "none"}, "notes_on_the_results": {"notes": ["The free electrons' plasma energy is 3.77 eV (4.1 along a, 3.3 along b and 3.9 along c). The plasmon is given for light polarised along a, where the crystal conducts best. That polarisation's ε₁ first rises through zero at 1.69 eV, but with an ε₂ of 14 that is too damped to count as a plasmon. The lowest zero that is sharp, or has little loss, is the plasmon at 10.75 eV.", "For light polarised along a, the ε₂ of the transitions between bands is already over 1 at 0.3 eV, the lowest energy that is looked at, so no onset is given. A clear window, in which it stays under 1 just above the plasmon, is looked for only where the plasmon lies under 5 eV.", "At 633 nm, by axis, ε is 4.1 + 17i along a, 2.4 + 7.8i along b and 2.8 + 19i along c. Depending on the polarisation, it reflects 47% along a, 33% along b and 50% along c, a contrast of 17 points.", "Between 0.5 and 5 eV, a small sphere of it in water absorbs with its most prominent peak at 1.76 eV, where its cross-section for each volume is 14 μm² per μm³ and ε is −1.3 + 8.4i for the polarisation that absorbs most. By 5 eV that cross-section has risen further, to 56. The sphere's plasmon needs ε₁ near −3.5 and a small ε₂.", "From 2.15 eV to 3.78 eV, ε₁ is negative for one polarisation and positive for another, and that is the widest of several such stretches. But to count as hyperbolic it has to be larger in size than ε₂ in both, and no such range is 0.05 eV wide. Within that stretch it comes nearest at 2.44 eV, where ε is −2.1 + 14i along a, 7.2 + 8.9i along b and −3.5 + 15i along c."]}, "run_times": {"this_property": ["r²SCAN single point with independent-particle optics (6 atoms, 576 k-points, 102 bands, k·p interpolation between the k-points): 3.4 min on 4 vCPUs (Intel Xeon)."]}}